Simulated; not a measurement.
{"formula": "CaNi2GeAs", "space_group": "I4mm", "property": "optical response and colour of a metal", "method": {"name": "r²SCAN", "program": "dft", "known_error": "In our tests on 21 metals, its reflectance near 633 nm missed the measured one by 4 percentage points in the median, but by 19 to 28 in copper, TiN and AuAl₂, and in an earlier test by 38 in VN."}, "notes": ["The spectrum is that of independent particles, without local fields or spin–orbit coupling. The free electrons' damping isn't calculated, but taken as 0.1 eV. The transitions between bands are smeared by 0.1 eV, and their lifetimes, which would smooth peaks and dips, are left out.", "A reflectance is a flat surface's at normal incidence, and the colour is that of its mirror reflection in daylight. They and ε are means over polarisations. The film is free-standing and has that mean ε, and the sunlight is AM1.5G. The sphere is far smaller than the wavelength, and a value for a range is a mean over photon energy. The dip is the lowest clear local minimum from 390 to 750 nm, and its place is only rough.", "The lowest plasmon is taken as the first energy at which ε₁ rises through zero with an ε₂ under 2, or under 5 if that zero is sharp. The strongest peak of energy loss can lie far higher. Over 8 eV ε₁ often grazes zero, so the plasmon can be many eV wide, and another zero could have counted. Its energy hasn't been tested against measurement."], "values": {"unscreened_plasma_energy_of_free_electrons_eV": 4.66, "least_unscreened_plasma_energy_over_polarisations_eV": 4.45, "polarisation_of_plasmon_and_onset": "along c", "lowest_plasmon_eV": 16.45, "interband_onset_eV": null, "reflectance_percent": {"450 nm": 45, "550 nm": 37, "633 nm": 41, "650 nm": 40}, "permittivity_at_633_nm": {"ε1": 1.8, "ε2": 11}, "dip_in_reflectance": {"wavelength_nm": 550, "reflectance_percent": 37}, "interband_ε2": {"0.5 eV": 51, "0.75 eV": 24, "1 eV": 15, "1.25 eV": 13, "1.5 eV": 10, "2 eV": 11, "3 eV": 11, "5 eV": 7.2}, "colour_CIELAB": {"L*": 69, "a*": 5, "b*": -6, "C*": 8}, "sunlight_absorbed_by_an_opaque_piece_percent": 47, "daylight_through_a_10_nm_film_percent": 40, "width_of_hyperbolic_range_eV": 0.0, "absorption_of_a_small_sphere_in_water_um2_per_um3": {"400 to 700 nm": 19, "700 to 1350 nm": 10}, "mean_interband_ε2_from_800_to_2500_nm": 20}, "structure": {"cell": {"a": 4.05, "c": 9.936}, "sites": [["Ca", "2a", 0, 0, 0], ["Ni", "4b", 0, 0.5, 0.2493], ["Ge", "2a", 0, 0, 0.3672], ["As", "2a", 0, 0, 0.6301]], "relaxed_in": "r²SCAN", "starting_structure": "a calculated one from the Open Quantum Materials Database"}, "ground_state": {"method": "r²SCAN", "program": "dft", "energy_above_hull_meV_per_atom": 14, "magnetic_order": "none"}, "notes_on_the_results": {"notes": ["The free electrons' plasma energy is 4.66 eV (4.4 across c and 5.1 along c). The plasmon is given for light polarised along c, where the crystal conducts best. That polarisation's ε₁ first rises through zero at 1.79 eV, but with an ε₂ of 6.7 that is too damped to count as a plasmon. The lowest zero that is sharp, or has little loss, is the plasmon at 16.45 eV.", "Up to 8 eV, the mean ε₂ of the transitions between bands has a local peak of 14 at 2.7 eV. For light polarised along c, the ε₂ of the transitions between bands is already over 1 at 0.3 eV, the lowest energy that is looked at, so no onset is given. A clear window, in which it stays under 1 just above the plasmon, is looked for only where the plasmon lies under 5 eV.", "Between 0.5 and 5 eV, a small sphere of it in water absorbs with its most prominent peak at 1.68 eV, where its cross-section for each volume is 21 μm² per μm³ and ε is −3.5 + 5.5i for the polarisation that absorbs most. By 5 eV that cross-section has risen further, to 47. The sphere's plasmon needs ε₁ near −3.5 and a small ε₂.", "From 6.19 eV to 7.15 eV, ε₁ is negative for one polarisation and positive for another, and that is the widest of several such stretches. But to count as hyperbolic it has to be larger in size than ε₂ in both, and no such range is 0.05 eV wide. Within that stretch it comes nearest at 6.85 eV, where ε is 1.6 + 7.1i across c and −2.0 + 8.8i along c."]}, "run_times": {"this_property": ["r²SCAN single point with independent-particle optics (5 atoms, 864 k-points, 80 bands, k·p interpolation between the k-points): 87 s on 4 vCPUs (AMD EPYC)."]}}